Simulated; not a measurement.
{"formula": "SrPuV2O8", "space_group": "I-4m2", "property": "band gap", "method": {"name": "HSE06, without phonons or spin–orbit coupling", "program": "dft", "known_error": "We have no test on such magnets, and in our tests on four magnetic dioxides of actinides HSE06 missed the measured gap by 0.3 eV on average."}, "notes": ["Spin–orbit coupling, which is left out, splits a partly filled f shell, and may change this gap markedly.", "The remaining notes are on the crystal's structure and ground state.", "A partly filled 5f shell has several states in r²SCAN, and a calculation can end in one that is up to 0.1 eV per atom above the lowest, with another gap and another ranking of the magnetic orders.", "r²SCAN puts the filled 5f levels of plutonium too high and the empty ones too low, so the real gap may be much wider than r²SCAN's, as it was by 1.5 to 2 eV in our tests of three dioxides.", "r²SCAN can choose the wrong magnetic order, or give one to a crystal that really has none."], "caution": "The crystal's structure or ground state is in some doubt; see the notes after the results.", "structure": {"cell": {"a": 7.333, "c": 6.376}, "sites": [["Sr", "2a", 0, 0, 0], ["Pu", "2c", 0, 0.5, 0.25], ["V", "2b", 0, 0, 0.5], ["V", "2d", 0, 0.5, 0.75], ["O", "8i", 0.1884, 0, 0.6597], ["O", "8i", 0.3283, 0, 0.0692]], "relaxed_in": "r²SCAN", "starting_structure": "a calculated one from the Alexandria database"}, "values": {"band_gap_eV": 3.18, "gap_type": "direct", "valence_top_at": "Γ", "conduction_bottom_at": "Γ", "least_direct_gap_eV": 3.18, "band_gap_with_spin_orbit_eV": null}, "ground_state": {"method": "r²SCAN", "program": "dft", "energy_above_hull_meV_per_atom": 0, "band_gap_eV": 1.52, "band_gap_with_spin_orbit_eV": 1.46, "magnetic_order": "ferromagnetic", "kind_of_order_is_decided_in_this_method": false}, "notes_on_the_results": {"notes": ["Both edges belong to the majority spin.", "HSE06 with spin–orbit coupling isn't set up here for magnets. The change that the coupling makes in r²SCAN would leave a gap of 3.11 eV, but what it does to this partly filled shell there needn't hold in HSE06.", "The remaining notes are on the crystal's structure and ground state.", "The ground state's moments on plutonium are the spins alone, without the orbital moments that spin–orbit coupling brings. The real moments on plutonium, and their order, may be quite different, or they may vanish.", "The magnetic order is undecided, since the lowest states are too close to rank with confidence.", "The gap depends on the order: in r²SCAN and on the same k-points, another state, with opposed spins and no net moment, has a gap that is 0.10 eV wider.", "A distortion to a lower symmetry strains the crystal by up to 0.3% and shifts atoms by up to 0.05 Å, which is averaged out in the structure that is given."]}, "run_times": {"this_property": ["HSE06 single point with band energies, 2 runs (12 atoms, 45 k-points, bands at 7 k-points, spin-polarised): 20 to 22 min each on 16 vCPUs (Intel Xeon).", "PBEsol+U single point, 2 runs (12 atoms, 16 k-points, spin-polarised): 12 to 27 s each on 4 vCPUs (Intel Xeon).", "PBEsol+U search for the lowest filling of the orbitals (12 atoms, 16 k-points, spin-polarised, light settings): 64 s on 4 vCPUs (Intel Xeon).", "Together these used 11 vCPU-hours."]}}